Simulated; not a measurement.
{"fragment": "cyclo[C(O)CHCH2CHCHCHCHCH]", "formula": "C8H8O", "face": "Rh(100)", "about": "Part of a network of reactions for the thermal atomic layer deposition of Rh on itself. The slab was cut from the crystal at rev-vdW-DF2's lattice (a = 3.811 Å), and is 7.6 Å thick, with its lowest 60% of atoms held. In rev-vdW-DF2 its surface energy is 14% above that of the lowest face that was tried, (111). In rev-vdW-DF2's tests of this slab with Cl, CO and an adatom, a finer k-mesh than the energies' moved an energy of adsorption by up to 0.01 eV (0.6%), a wider cell (where the site was the same) by 0.007 eV (0.4%), and more held layers by 0.02 eV (1.1%), where the percentages are of those energies' mean size.", "method": "Plane-wave PAW DFT. rev-vdW-DF2 made the structures and vibrations, from starts that learned potentials proposed, and r²SCAN+rVV10, optB88-vdW and RPBE are single points on those structures. optB88-vdW is close kin to rev-vdW-DF2, so their agreement shows little, and RPBE has no dispersion, so it binds large fragments too weakly. A star marks what is adsorbed. Each fragment is alone in its cell on a clean face, where a film that grows is crowded and rough. Energies are electronic, with no zero-point energy unless they say so. The slab is Rh80, with its lowest 48 atoms held, in a cell of 1.16 nm² by 25 Å, with a dipole correction. Its k-mesh is 2×2 shifted for structures and 3×3 for energies, which are extrapolated from a Gaussian smearing of 0.2 eV. Each energy had a search for lower electronic states. rev-vdW-DF2's also tested for a magnet, and the other methods have spin only where it found one. Free molecules and solids were relaxed in rev-vdW-DF2 too, in cells and meshes of their own, and each method has one cutoff for them and the slab. Atoms count as bonded within 1.22 times the sum of their covalent radii plus 0.1 Å, and hollows of different stacking aren't told apart. Wavenumbers are with the slab held still, so by the reduced mass the stretch of a bond to one of its atoms is too low, by up to about half where that atom is much the lighter.", "search": "The learned potential PET-MAD relaxed 112 starts, which were made by docking it at random sites. It then tried 96 changes to the lowest. Another learned potential relaxed 144 more starts. DFT relaxed 3 of the proposed structures.", "known_errors": ["Against 9 binding energies of H, O and small molecules on Ru, Rh and Ir, derived from measurements, the mean absolute error was 0.33 eV (29% of the mean size) in rev-vdW-DF2, 0.49 (43%) in r²SCAN+rVV10, 0.33 (29%) in optB88-vdW and 0.29 (25%) in RPBE. In rev-vdW-DF2, all of them were too strong. RPBE's error is mostly that of NH₃ and two alkanes, which it binds too weakly or not at all. In rev-vdW-DF2, 7 differences between them of over 0.2 eV (0.61 on average) were 25% off, and 100% had the right sign. So rev-vdW-DF2 missed our pass mark (0.2 eV and 25%, with differences under 50% off and 85% right in sign). Trends between faces are barely tested. No measured case had a halogen, a precursor or a large ligand, or was on Mo or a compound.", "A random 75 early fragments were searched again, about three times as hard and from another seed. In rev-vdW-DF2 that found a state over 0.1 eV lower (3% of a mean formation energy) in 6 of them, by at most 0.8 eV. The larger ones among them had had about 50 to 65 starts on PET-MAD, where later ones have 112."], "first_starts_that_became_something_else_on_PET-MAD": {"[O][C]1[CH][CH][CH]2[CH][CH][CH2][CH]12*": 4, "cyclo[C(O)CHCH2CHCCHCHCH]* + H*": 4, "cyclo[C(O)CCH2CHCHCHCHCH]* + H*": 2, "cyclo[C(O)CHCCHCHCHCH2CH]* + H*": 2, "others": 8}, "formation_energy_eV": {"reaction": "H2O(g) + 8 CH4(g) → cyclo[C(O)CHCH2CHCHCHCHCH]* + 13 H2(g)", "rev-vdW-DF2": 6.32, "r²SCAN+rVV10": 6.95, "optB88-vdW": 6.33, "RPBE": 9.79, "range": "3.47 eV, 47% of their mean size (0.63 eV without RPBE)", "signs": "agree"}, "in_rev-vdW-DF2": {"bonded": "O to 2 Rh; C to 1 Rh (×7)", "bonds_to_the_slab_Å": {"O1–Rh(s)": [2.13, 2.23], "C2–Rh(s)": [2.42], "C3–Rh(s)": [2.12], "C5–Rh(s)": [2.35], "C7–Rh(s)": [2.14], "C9–Rh(s)": [2.32], "C11–Rh(s)": [2.16], "C16–Rh(s)": [2.1]}, "own_bonds_Å": {"O1–C2": 1.36, "C2–C3": 1.45, "C3–C5": 1.43, "C5–C7": 1.45, "C7–C9": 1.45, "C9–C11": 1.42, "C11–C13": 1.52, "C2–C16": 1.44, "C13–C16": 1.52}, "bader_charge_e": -0.57, "bader_charges_e": {"O1": -1.0, "C2": 0.51, "C3": -0.08, "C5": -0.07, "C7": -0.08, "C9": -0.08, "C11": -0.07, "C13": 0.06, "C16": -0.08}, "work_function_eV": {"clean": 5.37, "with_it": 4.44}, "d_band_centre_of_the_bonded_atoms_when_clean_eV": -1.7, "largest_move_of_a_slab_atom_Å": 0.17, "wavenumbers_cm-1": "63 113 122 167 255 278 291 307 340 403 417 445 481 535 576 605 626 694 748 774 802 808 822 857 876 914 934 965 1046 1088 1101 1194 1243 1265 1277 1312 1360 1376 1399 1409 1414 1432 1450 2861 2969 2984 2994 3001 3015 3018 3030", "poses_and_their_eV_above_it_on_the_structures_mesh": [["O to 2 Rh; C to 1 Rh (×7)", 0.0], ["O to 1 Rh; C to 1 Rh (×7)", 0.5]], "structure_Å": "O1 0.00 0.00 1.66; C2 -1.34 0.06 1.92; C3 -1.92 -1.24 2.18; H4 -1.17 -1.97 2.51; C5 -3.27 -1.73 2.21; H6 -3.28 -2.79 2.48; C7 -4.62 -1.22 2.17; H8 -5.34 -1.96 2.54; C9 -5.17 0.12 2.15; H10 -6.26 0.12 2.29; C11 -4.55 1.40 2.29; H12 -5.27 2.18 2.59; C13 -3.18 1.64 2.91; H14 -3.14 1.08 3.87; H15 -3.14 2.70 3.17; C16 -1.92 1.36 2.12; H17 -1.13 2.11 2.29; Rh(s) 0.49 -1.48 0.07; Rh(s) 0.50 1.30 0.05; Rh(s) -2.23 1.29 0.04; Rh(s) -2.24 -1.52 0.10; Rh(s) -4.94 -1.48 0.07; Rh(s) -4.90 1.28 0.16"}, "run_times": ["a search for a fragment's poses with the learned potential PET-MAD (97 atoms): 970 s on 16 vCPUs (AMD EPYC).", "relaxations with a learned potential, and not DFT (97 atoms): 34 s on one shared H100.", "rev-vdW-DF2 relaxation of a slab, 4 runs (80 to 97 atoms): 67 to 552 s each on 16 vCPUs (AMD EPYC, Intel Xeon).", "rev-vdW-DF2 single point on a slab, with a search for lower electronic states, 3 runs (80 to 97 atoms): 36 to 509 s each on 16 vCPUs (AMD EPYC).", "r²SCAN+rVV10 single point on a slab, with a search for lower electronic states, 2 runs (80 to 97 atoms): 157 to 306 s each on 16 vCPUs (AMD EPYC).", "optB88-vdW single point on a slab, with a search for lower electronic states, 2 runs (80 to 97 atoms): 86 to 129 s each on 16 vCPUs (AMD EPYC, Intel Xeon).", "RPBE single point on a slab, with a search for lower electronic states, 2 runs (80 to 97 atoms): 68 to 153 s each on 16 vCPUs (AMD EPYC, Intel Xeon).", "rev-vdW-DF2 force constants of an adsorbate by finite differences in the DFT code, 3 runs (97 atoms): 916 to 1,082 s each on 16 vCPUs (AMD EPYC, Intel Xeon)."]}